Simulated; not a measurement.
{"formula": "Pd0.5Pt0.5Si", "space_group": "Pnma", "property": "random alloy", "of": {"alloy": "Pd1-xPtxSi", "x": 0.5}, "method": {"name": "r²SCAN on a special quasirandom cell of 64 atoms, at 0 K and without the entropy of mixing", "program": "The DFT code, and icet 4.0 for the arrangement", "known_error": "We have no test on such alloys, and in our tests on eight alloys of two metals, the mixing energy missed the measured or fitted one by 17 meV per atom on average, and by 48 in Cu–Au."}, "notes": ["Neither end member was found to have moments, and the cell was calculated without spin.", "The formation energy is relative to fcc Pt, fcc Pd (ferromagnetic in r²SCAN, unlike the real metal; the moments lower that metal by about 10 meV per Pd atom) and diamond Si."], "values": {"mixing_energy_meV_per_atom": -10.6, "interaction_parameter_eV_per_shared_site": -0.084, "formation_energy_eV_per_atom": -0.611, "density_g_per_cm3": 9.95, "volume_Å3_per_atom": 14.92, "volume_above_vegards_law_percent": 0.0}, "structure": {"cell": {"a": 5.587, "b": 3.54, "c": 6.035}, "sites": [[{"Pd": 0.5, "Pt": 0.5}, "4c", -0.0007, 0.25, 0.1927], ["Si", "4c", 0.1775, 0.25, 0.5777]], "relaxed_in": "r²SCAN", "starting_structure": "one between the relaxed PdSi and PtSi, both begun in the structure of PdSi, which is a measured one from the Crystallography Open Database"}, "ground_state": {"method": "r²SCAN", "program": "dft", "energy_above_hull_meV_per_atom": 0}, "notes_on_the_results": {"notes": ["Among measured and predicted phases the hull is of PdPtSi2 (P2_1/m), and lies 16 meV per atom below the end members in this structure, from which the mixing energy is taken.", "The mixing energy takes the end members on the cell's own k-points, and would be −9.8 meV per atom with them on their usual meshes. In our tests on small cells of metals, the k-points left errors of up to 4 meV per atom in the mixing energy.", "The structure is the supercell's average, in PdSi's symmetry, and the atoms lie up to 0.09 Å from its sites. A learned potential took the relaxation's first steps, and DFT finished it.", "Another structure of this formula, one built by analogy with a form of PdPtGe₂, in space group P2_1/m, lies 5 meV per atom below the crystal, which counts as a tie, and has nearly the same volume."]}, "run_times": {"this_property": ["r²SCAN single point, 5 runs (8 atoms): from 6 s (280 k-points, light settings) to 14 s (90 k-points, spin-polarised) on 4 vCPUs, summing to 52 s.", "r²SCAN relaxation (8 atoms, 320 k-points, 6 steps): 20 s on 4 vCPUs (Intel Xeon Platinum 8488C).", "r²SCAN single point with band energies (8 atoms, 400 k-points, bands at 315 k-points): 14 s on 4 vCPUs (Intel Xeon 6975P-C).", "The learned potential PET-MAD, first guess at the structure, which DFT may not use (8 atoms): 11 s on 4 vCPUs (AMD EPYC).", "r²SCAN single point, 7 runs (8 atoms): from 7 s (72 k-points, spin-polarised) to 59 s (960 k-points) on 4 vCPUs (AMD EPYC), summing to 2.8 min.", "r²SCAN single point (64 atoms, 120 k-points): 3.6 min on 16 vCPUs (AMD EPYC).", "r²SCAN relaxation, 3 runs: from 9 s (8 atoms, 320 k-points, 6 steps) to 3.2 min (64 atoms, 60 k-points, 5 steps) on 16 vCPUs (AMD EPYC), summing to 3.5 min.", "r²SCAN single point with band energies (8 atoms, 400 k-points, bands at 307 k-points): 8 s on 16 vCPUs (AMD EPYC).", "The learned potential PET-MAD, relaxations of the shaken end members, with the choice of their supercell (64 atoms): 32 s on 4 vCPUs (AMD EPYC).", "icet and the learned potential PET-MAD, search for a special quasirandom structure, and its relaxation to start DFT from (64 atoms): 60 s on 4 vCPUs (AMD EPYC).", "Together these used 2.3 vCPU-hours.", "Its runs, timed or not, include those on its pure end members."]}}